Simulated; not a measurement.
{"step": "Cu(dmap)* + H* → Cu* + Hdmap*", "abbreviations": {"Hdmap": "1-dimethylamino-2-propanol, C5H13NO", "dmap": "1-dimethylamino-2-propoxide, C5H12NO"}, "face": "θ-CuAl₂(101)", "about": "Part of a network of reactions for the thermal atomic layer deposition of CuAl2 on itself. The slab was cut from the crystal at rev-vdW-DF2's lattice (a = 6.044, c = 4.870 Å), and is 6.3 Å thick, with its lowest 42% of atoms held and Al and Cu outermost. In rev-vdW-DF2 its surface energy is 20% above that of the lowest face that was tried, (001), at chemical potentials midway between those of the film's equilibria with its two neighbouring solids. In rev-vdW-DF2's tests of this slab with Cl, CO and an adatom, a finer k-mesh than the energies' moved an energy of adsorption by up to 0.03 eV (2.5%), a wider cell (where the site was the same) by 0.01 eV (1.1%), and more held layers by 0.11 eV (10.4%), where the percentages are of those energies' mean size. By rev-vdW-DF2's static energies this ending would take up more Al even at the film's Al-poor limit, so a lone fragment here binds to a face that would probably be partly covered. The film is taken to be this form of the crystal, though it may grow in another, or be amorphous.", "method": "Plane-wave PAW DFT in our DFT code. rev-vdW-DF2 made the structures and vibrations, from starts that learned potentials proposed, and r²SCAN+rVV10, optB88-vdW and RPBE are single points on those structures. optB88-vdW is close kin to rev-vdW-DF2, so their agreement shows little, and RPBE has no dispersion, so it binds large fragments too weakly. A star marks what is adsorbed. Each fragment is alone in its cell on a clean face, where a film that grows is crowded and rough. Energies are electronic, with no zero-point energy unless they say so. The slab is Al48Cu24, with its lowest 30 atoms held, in a cell of 1.41 nm² by 25 Å, with a dipole correction. Its k-mesh is 2×2 shifted for structures and 3×3 shifted for energies, which are extrapolated from a Gaussian smearing of 0.2 eV. Each energy had a search for lower electronic states. rev-vdW-DF2's also tested for a magnet, and the other methods have spin only where it found one. Wavenumbers are with the slab held still, so by the reduced mass the stretch of a bond to one of its atoms is too low, by up to about half where that atom is much the lighter. Reactants and products are each at their lowest found, and apart, from runs that aren't among those timed here. Atoms count as bonded within 1.22 times the sum of their covalent radii plus 0.1 Å, and hollows of different stacking aren't told apart.", "search": "The learned potential PET-MAD began 64 scans, and refined the lowest. Another learned potential climbed from 32 copies of the lowest tops. DFT tried 2 of the lowest paths, and a lower one may exist. Moves between sites and conformers are taken to be faster than the step. One calculator jumped between all these structures, which is the likely cause of any warning on its trajectory's energy.", "known_errors": ["Against 15 barriers of small molecules on Ru, Rh, Ir and NiAl, derived from measurements (three are those of functionals that match molecular beams, one of them RPBE), the mean absolute error was 0.41 eV (46% of the mean size) in rev-vdW-DF2, 0.50 (55%) in r²SCAN+rVV10, 0.35 (39%) in optB88-vdW and 0.16 (18%) in RPBE. On average rev-vdW-DF2 put the 7 from the gas 0.56 eV (77%) too low, the 5 splittings on the surface 0.29 eV (31%) too low and the 3 recombinations 0.28 eV (22%) too high. In rev-vdW-DF2, 29 differences between them of over 0.2 eV (0.87 on average) were 58% off, and 86% had the right sign. So rev-vdW-DF2 missed our pass mark (0.2 eV and 25%, with differences under 50% off and 85% right in sign). RPBE met it. Trends between faces are barely tested. No measured case had a halogen, a precursor or a large ligand, or was on Mo or a silicide.", "In all 26 whole reactions that were checked against tabulated enthalpies (of metal halides, carbonyls and RuO₄), all four methods put the way from the gaseous precursor to the film too far uphill, by a mean 1.6 to 1.9 eV a molecule (47% to 57% of the mean size). Their spread doesn't show this error, and how it's shared among the steps is unknown.", "A random 162 steps were searched again on PET-MAD alone, about three times as hard and from another seed. In rev-vdW-DF2 its top was over 0.1 eV lower (about 14% of a typical barrier) in 24, and that much higher in 11. Only 10 of the lower ones were converged saddles that lead to the products, and those were at most 0.5 eV lower.", "As a test of the program alone, VASP made r²SCAN+rVV10 single points on the same structures for 1099 steps of smaller fragments without spin. Its barriers differed from our DFT code's by a mean 0.004 eV (0.6% of their mean size), and by at most 0.03."], "outcome": "On the lowest proposed path DFT couldn't converge this step's saddle, so the barrier is only an estimate, which may be too high or too low. The top is no stationary point: DFT relaxed it with its reacting coordinates held where PET-MAD's path was highest, and with springs on any other bond within the adsorbate that was about to part. Its distances from the slab were held too, as a first relaxation slid away from that point or was otherwise unsound. ", "reaction_energy_eV": {"rev-vdW-DF2": 0.77, "r²SCAN+rVV10": 1.02, "optB88-vdW": 0.82, "RPBE": 0.7, "range": "0.32 eV, 39% of their mean size (0.25 eV without RPBE)", "signs": "agree"}, "in_rev-vdW-DF2": {"apart": {"Cu(dmap)*": "Cu to 5 Al and 1 Cu; O to 1 Al and 1 Cu", "H*": "H to 1 Al and 1 Cu", "Cu*": "Cu to 5 Al and 1 Cu", "Hdmap*": "O to 1 Al; N to 1 Al"}, "at_the_top": {"bonds_to_the_slab_Å": {"Cu1–Al(s)": [2.4, 2.44, 2.44, 2.76, 2.87], "Cu1–Cu(s)": [2.52, 2.55], "O8–Al(s)": [1.84], "N12–Al(s)": [2.1], "H21–Cu(s)": [1.61]}, "own_bonds_Å": {"C2–C6": 1.52, "C6–O8": 1.43, "C6–C9": 1.53, "C9–N12": 1.49, "N12–C13": 1.48, "N12–C17": 1.48}, "bader_charge_e": -2.14, "bader_charges_e": {"Cu1": -1.07, "C2": 0.01, "C6": 0.51, "O8": -1.26, "C9": 0.28, "N12": -1.12, "C13": 0.28, "C17": 0.28}, "work_function_eV": {"clean": 4.6, "with_it": 3.39}, "d_band_centre_of_the_bonded_atoms_when_clean_eV": -3.46, "largest_move_of_a_slab_atom_Å": 1.12, "wavenumbers_cm-1": "747i 14 54 70 79 99 144 150 165 171 190 198 253 254 264 270 306 357 399 466 478 497 570 814 839 908 918 988 1005 1057 1068 1077 1110 1161 1168 1231 1257 1295 1316 1351 1360 1377 1387 1411 1427 1429 1430 1439 1442 1449 1454 2868 2900 2909 2923 2925 2952 2986 2990 3008 3011 3015 3040"}}, "notes_on_the_results": {"doubts": ["The top moves an atom of the slab by 1.12 Å, so it doesn't simply lie on the face as that was cut."]}, "run_times": ["a search for a fragment's poses with the learned potential PET-MAD (92 atoms): 651 s on 16 vCPUs (Intel Xeon).", "a search for a step's saddles with the learned potential PET-MAD (93 atoms): 4,295 s on 16 vCPUs (Intel Xeon).", "rev-vdW-DF2 search for a saddle and its ends in our DFT code, with the learned potential PET-MAD choosing the steps (93 atoms): 5,901 s on 16 vCPUs (Intel Xeon).", "rev-vdW-DF2 relaxation of a slab in our DFT code (72 atoms): 53 s on 16 vCPUs (Intel Xeon).", "rev-vdW-DF2 single point on a slab in our DFT code, with a search for lower electronic states, 3 runs (72 to 93 atoms): 18 to 295 s each on 16 vCPUs (AMD EPYC, Intel Xeon).", "r²SCAN+rVV10 single point on a slab in our DFT code, with a search for lower electronic states, 2 runs (72 to 93 atoms): 143 to 322 s each on 16 vCPUs (AMD EPYC, Intel Xeon).", "optB88-vdW single point on a slab in our DFT code, with a search for lower electronic states, 2 runs (72 to 93 atoms): 32 to 169 s each on 16 vCPUs (Intel Xeon).", "RPBE single point on a slab in our DFT code, with a search for lower electronic states, 2 runs (72 to 93 atoms): 27 to 74 s each on 16 vCPUs (AMD EPYC, Intel Xeon).", "searches for saddles and their ends with a learned potential, and not DFT (93 atoms): 20 s on one shared H100.", "rev-vdW-DF2 relaxation of a held top in our DFT code, with the learned potential PET-MAD choosing the steps (93 atoms): 93 s on 16 vCPUs (Intel Xeon).", "rev-vdW-DF2 force constants of an adsorbate by finite differences in our DFT code, 4 runs (93 atoms): 445 to 717 s each on 16 vCPUs (AMD EPYC, Intel Xeon)."]}